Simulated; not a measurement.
{"formula": "Y2Pd4AlGe3", "space_group": "P-4m2", "property": "Bader charges", "method": {"name": "r²SCAN, with Bader's analysis of the density", "program": "our DFT code", "known_error": "In our tests on over 100 crystals, our DFT code's and VASP's mean charges of an element differed by 0.01 e in the median, and by about 0.3 e at most, in perchlorates, where our DFT code's match a calculation with all the electrons."}, "notes": ["Sites are numbered by element in the order of the structure's list, and are given only where an element's atoms differ by 0.05 e or more.", "A Bader charge is not an oxidation state: in a salt it's usually smaller, and in an alloy it also counts how the atoms share the space.", "Our own script averages the atoms' charges, and gives any maximum of the density on a bond between two like atoms of a non-metal or metalloid to those atoms.", "Electrons between the atoms, as in an electride, count as an atom's unless the density has a maximum there."], "structure": {"cell": {"a": 4.172, "c": 10.445}, "sites": [["Y", "2g", 0, 0.5, 0.2471], ["Pd", "1a", 0, 0, 0], ["Pd", "1b", 0.5, 0.5, 0], ["Pd", "2g", 0, 0.5, 0.6333], ["Al", "1c", 0.5, 0.5, 0.5], ["Ge", "1d", 0, 0, 0.5], ["Ge", "2g", 0, 0.5, 0.8657]], "relaxed_in": "r²SCAN", "starting_structure": "a calculated one from the Alexandria database"}, "values": {"mean_charges_e": {"Y": 1.78, "Pd": -1.17, "Al": 1.64, "Ge": -0.17}, "charges_of_unlike_sites_e": {"Pd1": -0.63, "Pd2": -0.63, "Pd3": -1.72}, "mean_basin_volumes_Å3": {"Y": 15.9, "Pd": 21.9, "Al": 8.5, "Ge": 17.9}}, "ground_state": {"method": "r²SCAN", "program": "our DFT code", "energy_above_hull_meV_per_atom": 52, "magnetic_order": "none"}, "run_times": {"this_property": ["Our DFT code, r²SCAN single point with Bader charges (10 atoms, 486 k-points): 30 s on 4 vCPUs (AMD EPYC)."]}}